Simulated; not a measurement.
{"formula": "Fr2NaAmCl6", "space_group": "Fm-3m", "property": "band gap", "method": {"name": "HSE06, without phonons or spin–orbit coupling", "program": "our DFT code", "known_error": "We have no test on such magnets, and in our tests on four magnetic dioxides of actinides HSE06 missed the measured gap by 0.3 eV on average."}, "notes": ["The least direct gap is taken within one spin.", "With americium this gap may depend on the code: in our one test, of its diiodide, VASP's was 0.4 eV narrower than our DFT code's.", "Spin–orbit coupling, which is left out, splits a partly filled f shell, and may change this gap markedly.", "The remaining notes are on the crystal's structure and ground state.", "Nearly all the compounds of Am and Fr from which the hull is built are copies of like elements' compounds, so a missing competing phase is likelier than usual.", "A partly filled 5f shell has several states in r²SCAN, and a calculation can end in one that is up to 0.1 eV per atom above the lowest, with another gap and another ranking of the magnetic orders. In our tests against measurement, r²SCAN bound trivalent americium too weakly, by about 0.8 eV for each Am atom, and tetravalent by 0.4. So it can make americium divalent where it really isn't.", "The ground state's moments on americium are the spins alone, without the orbital moments that spin–orbit coupling brings. In trivalent americium, the usual kind, the orbital moment cancels the spin, so americium may really have no moment.", "r²SCAN puts the filled 5f levels of americium too high and the empty ones too low, so the real gap may be much wider than r²SCAN's, as it was by 1.5 to 2 eV in our tests of three dioxides.", "r²SCAN+rVV10 can choose the wrong magnetic order, or give one to a crystal that really has none."], "caution": "The crystal's structure or ground state is in some doubt; see the notes after the results.", "structure": {"cell": {"a": 10.816}, "sites": [["Fr", "8c", 0.25, 0.25, 0.25], ["Na", "4a", 0, 0, 0], ["Am", "4b", 0.5, 0.5, 0.5], ["Cl", "24e", 0.2511, 0, 0]], "relaxed_in": "r²SCAN+rVV10", "starting_structure": "a guess, made by putting other elements into another crystal's structure, with its cell estimated from like compounds, by learned potentials and a fit to DFT's volumes"}, "values": {"band_gap_eV": 3.01, "gap_type": "indirect", "valence_top_at": "Γ", "conduction_bottom_at": "L", "least_direct_gap_eV": 3.07, "least_direct_gap_at": "L", "band_gap_with_spin_orbit_eV": null}, "ground_state": {"method": "r²SCAN+rVV10", "program": "our DFT code", "energy_above_hull_meV_per_atom": 0, "band_gap_eV": 0.61, "band_gap_with_spin_orbit_eV": 0.45, "magnetic_order": "ferromagnetic", "kind_of_order_is_decided_in_this_method": false}, "notes_on_the_results": {"notes": ["Both edges belong to the majority spin.", "HSE06 with spin–orbit coupling isn't set up here for magnets. The change that the coupling makes in r²SCAN+rVV10 would leave a gap of 2.85 eV, but what it does to this partly filled shell there needn't hold in HSE06.", "The remaining notes are on the crystal's structure and ground state.", "The magnetic order is undecided, since the lowest states are too close to rank with confidence. The spins lie 7.6 Å or more apart and hardly couple, so they would be paramagnetic at all but the lowest temperatures.", "A distortion to a lower symmetry strains the crystal by up to 0.8% and shifts atoms by up to 0.02 Å, which is averaged out in the structure that is given."]}, "run_times": {"this_property": ["Our DFT code, HSE06 single point with band energies, 2 runs (10 atoms, 3×3×3 k-mesh, bands at 3 k-points, spin-polarised): 1.7 to 2.4 min each on 32 vCPUs.", "Our DFT code, PBEsol+U single point, 2 runs (10 atoms, 2×2×2 k-mesh, spin-polarised): 14 to 19 s each on 4 vCPUs (Intel Xeon).", "Our DFT code, PBEsol+U search for the lowest filling of the orbitals (10 atoms, 2×2×2 k-mesh, spin-polarised, light settings): 51 s on 4 vCPUs (Intel Xeon).", "Together these used 2.3 vCPU-hours."]}}